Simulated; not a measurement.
{"formula": "Mg15Ga", "space_group": "P-6m2", "property": "optical response and colour of a metal", "method": {"name": "r²SCAN", "program": "dft", "known_error": "In our tests on 21 metals, its reflectance near 633 nm missed the measured one by 4 percentage points in the median, but by 19 to 28 in copper, TiN and AuAl₂, and in an earlier test by 38 in VN."}, "notes": ["The spectrum is that of independent particles, without local fields or spin–orbit coupling. The free electrons' damping isn't calculated, but taken as 0.1 eV. The transitions between bands are smeared by 0.1 eV, and their lifetimes, which would smooth peaks and dips, are left out.", "A reflectance is a flat surface's at normal incidence, and the colour is that of its mirror reflection in daylight. They and ε are means over polarisations. The film is free-standing and has that mean ε, and the sunlight is AM1.5G. The sphere is far smaller than the wavelength, and a value for a range is a mean over photon energy.", "The lowest plasmon is taken as the first energy at which ε₁ rises through zero with an ε₂ under 2, or under 5 if that zero is sharp. The strongest peak of energy loss can lie far higher. Over 8 eV ε₁ often grazes zero, so the plasmon can be many eV wide, and another zero could have counted. Its energy hasn't been tested against measurement."], "structure": {"cell": {"a": 6.313, "c": 10.197}, "sites": [["Mg", "1a", 0, 0, 0], ["Mg", "2h", "1/3", "2/3", 0.2481], ["Mg", "3j", 0.5011, 0.4989, 0], ["Mg", "3k", 0.4984, 0.5016, 0.5], ["Mg", "6n", 0.8348, 0.1652, 0.2552], ["Ga", "1b", 0, 0, 0.5]], "relaxed_in": "r²SCAN", "starting_structure": "a calculated one from the Materials Project"}, "values": {"unscreened_plasma_energy_of_free_electrons_eV": 5.77, "polarisation_of_plasmon_and_onset": "none, as they are those of the mean ε", "lowest_plasmon_eV": 11.19, "interband_onset_eV": null, "reflectance_percent": {"450 nm": 90, "550 nm": 90, "633 nm": 90, "650 nm": 90}, "permittivity_at_633_nm": {"ε1": -34, "ε2": 11}, "interband_ε2": {"0.5 eV": 164, "0.75 eV": 112, "1 eV": 85, "1.25 eV": 53, "1.5 eV": 28, "2 eV": 10, "3 eV": 2.7, "5 eV": 0.51}, "plasmonic_quality_−ε1/ε2_at_633_nm": 3.0, "colour_CIELAB": {"L*": 96, "a*": 0, "b*": 0, "C*": 0}, "sunlight_absorbed_by_an_opaque_piece_percent": 11, "daylight_through_a_10_nm_film_percent": 21, "width_of_hyperbolic_range_eV": 0.0, "absorption_of_a_small_sphere_in_water_um2_per_um3": {"400 to 700 nm": 4.5, "700 to 1350 nm": 1.1}, "mean_interband_ε2_from_800_to_2500_nm": 85}, "ground_state": {"method": "r²SCAN", "program": "dft", "energy_above_hull_meV_per_atom": 18, "magnetic_order": "none"}, "notes_on_the_results": {"notes": ["With the transitions between bands, the lowest plasmon lies at 11.19 eV, where the mean ε₁ rises through zero and ε₂, with the free electrons' part, is 0.06.", "The mean ε₂ of the transitions between bands is already over 1 at 0.3 eV, the lowest energy that is looked at, so no onset is given. But it falls under 1 higher up. Counting only energies below 5 eV, it stays there longest from 4.10 eV, and that stretch lasts up to 20 eV, as far as is looked. A clear window, in which it stays under 1 just above the plasmon, is looked for only where the plasmon lies under 5 eV.", "The absorption of a small sphere of it in water has no strong, clear peak between 0.5 and 5 eV, but rises to 338 μm² per μm³ by 5 eV. The sphere's plasmon needs ε₁ near −3.5 and a small ε₂."]}, "run_times": {"this_property": ["r²SCAN single point with independent-particle optics (16 atoms, 245 k-points, 188 bands, k·p interpolation between the k-points): 2.4 min on 4 vCPUs (AMD EPYC)."]}}